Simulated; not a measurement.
{"formula": "MgZn2Te3", "space_group": "Cc", "property": "surface energy and band edges", "of": {"face": "(0 1 0)", "termination": "MgZnTe2, with ZnTe at 2.10 Å beneath it as cut"}, "method": {"name": "r²SCAN+rVV10 on a slab, with HSE06 for the band edges that are marked so", "program": "dft", "known_error": "In our tests on ten faces, ionisation energies were on average 0.4 eV off in HSE06 and 0.8 in r²SCAN, and up to 1.1 and 1.7 too low (MgO), and seven faces' affinities 0.3 and 0.4 eV off on average, and up to 0.9 and 1.2; the surface energy is untested."}, "notes": ["The cut breaks 3.7 Mg–Te (2.77 Å) and 3.7 Zn–Te (2.65 Å) bonds per nm², for the two new faces together.", "The slab is bare and stoichiometric. A learned potential (PET-OMat) chose its cut and starting positions, from which r²SCAN+rVV10 relaxed it, with its middle held. A reconstruction may have been missed.", "The remaining notes are on the crystal's structure and ground state.", "The gap in r²SCAN+rVV10 is typically 20 to 30% too narrow, by our tests.", "With spin–orbit coupling a gap in r²SCAN+rVV10 is usually too narrow, so it needn't be nearer the real one than the gap without."], "structure": {"cell": {"a": 7.594, "b": 13.187, "c": 7.57, "beta": 109.24}, "sites": [["Mg", "4a", 0, 0.0854, 0], ["Zn", "4a", 0.0005, 0.2537, 0.4993], ["Zn", "4a", 0.0011, 0.417, -0.0005], ["Te", "4a", 0.3681, 0.4094, 0.1139], ["Te", "4a", 0.3702, 0.2424, 0.6284], ["Te", "4a", 0.3875, 0.082, 0.1295]], "relaxed_in": "r²SCAN+rVV10", "starting_structure": "a calculated one from the Alexandria database", "slab": {"atoms": 36, "thickness_A": 19.8, "surface_cell": {"a": 7.57, "b": 7.59, "gamma": 109.2}}}, "values": {"surface_energy_J_per_m2": 0.46, "ionisation_energy_eV": 5.57, "electron_affinity_eV": 3.39, "ionisation_energy_hse06_eV": 5.82, "electron_affinity_hse06_eV": 3.24, "gap_at_face_eV": 2.17, "tensile_surface_stress_averaged_over_directions_N_per_m": 0.3, "outer_atoms_move_out_from_slab_middle_A": {"Te": 0.21, "Mg": -0.52, "Zn": -0.56}}, "ground_state": {"method": "r²SCAN+rVV10", "program": "dft", "energy_above_hull_meV_per_atom": 15, "magnetic_order": "none"}, "notes_on_the_results": {"notes": ["The values leave out spin–orbit coupling, which takes the crystal's gap from 2.17 to 1.92 eV, and can move both band edges.", "Another cut of this face gives 0.44 J/m², as the mean of its two sides."]}, "run_times": {"this_property": ["The learned potential PET-OMat, first guess at the structure, which DFT may not use (12 atoms): 9 s on 4 vCPUs (AMD EPYC).", "The learned potential PET-OMat, screening and relaxations of candidate slabs, 3 runs (at most 128 atoms): from 49 s (1 face) to 5.6 min (15 faces) on 16 vCPUs, summing to 7.6 min.", "r²SCAN+rVV10 single point, 9 runs: from 13 s (12 atoms, 33 k-points) to 5.5 min (36 atoms, 9 k-points, cell with vacuum) on 4 vCPUs, summing to 12 min.", "r²SCAN+rVV10 single point, 9 runs (cell with vacuum): from 16 s (60 atoms, 1 k-point) to 92 s (96 atoms, 4 k-points) on 16 vCPUs (AMD EPYC), summing to 7.9 min.", "r²SCAN+rVV10 relaxation in a fixed cell (24 atoms, 9 k-points, cell with vacuum, 4 steps): 4 s on one H100 GPU.", "r²SCAN+rVV10 relaxation in a fixed cell, 6 runs (cell with vacuum, 5 steps): from 43 s (36 atoms, 9 k-points) to 2.0 min (96 atoms, 3 k-points) on 16 vCPUs (AMD EPYC), summing to 7.0 min.", "r²SCAN+rVV10 relaxation in a fixed cell (24 atoms, 9 k-points, cell with vacuum, 4 steps): 74 s on 4 vCPUs (Intel Xeon Platinum 8488C).", "r²SCAN+rVV10 single point with band energies, 4 runs (cell with vacuum): from 63 s (36 atoms, 9 k-points, bands at 20 k-points) to 4.3 min (96 atoms, 4 k-points, bands at 12 k-points) on 16 vCPUs (AMD EPYC), summing to 11 min.", "r²SCAN+rVV10 single point with band energies (12 atoms, 3×3×3 k-mesh, bands at 1 k-point): 16 s on 4 vCPUs (Intel Xeon 6975P-C).", "HSE06 single point with band energies (12 atoms, 3×3×3 k-mesh, bands at 3 k-points): 28 s on 16 vCPUs (AMD EPYC).", "HSE06 single point, 4 runs (cell with vacuum): from 4.0 min (24 atoms, 4 k-points) to 58 min (60 atoms, 2 k-points) on 16 vCPUs (AMD EPYC), summing to 76 min.", "Together these used 30 vCPU-hours and 4 s of an H100.", "These runs were for 4 cuts of its faces together."]}}